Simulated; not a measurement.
{"formula": "Y6As3TeSe2", "space_group": "C2/m", "property": "relaxed structure and formation energy", "method": {"name": "r²SCAN+rVV10", "program": "dft"}, "notes": ["A learned potential took the relaxation's first steps, and DFT finished it. No distortion of lower symmetry was looked for, except any that an order of spins or orbitals brings, so the crystal may be unstable against one.", "The values with spin–orbit coupling rest on a further run, with no atom moved. All the others leave it out.", "The hull is built from a list of measured and predicted phases of these elements, in the same method. Most of those were relaxed by a learned potential and then loosely by DFT, which in a few left the potential's cell as it was.", "In our tests the cohesive energies of 22 transition metals missed by 0.4 eV per atom on average, and a compound carries its elements' errors in proportion.", "The states at the Fermi level are averaged over about 0.1 eV.", "A label such as Y1 counts that element's sites, in the structure's order.", "Our list of phases has no other structure of this formula, so none was compared."], "structure": {"cell": {"a": 18.063, "b": 4.117, "c": 8.308, "beta": 103.89}, "sites": [["Y", "4i", 0.1642, 0, 0.0909], ["Y", "4i", 0.1746, 0, 0.5781], ["Y", "4i", 0.4978, 0, 0.7699], ["As", "2a", 0, 0, 0], ["As", "4i", 0.335, 0, 0.668], ["Te", "2c", 0, 0, 0.5], ["Se", "4i", 0.3324, 0, 0.1656]], "relaxed_in": "r²SCAN+rVV10", "before_relaxation": {"source": "a calculated one from the Alexandria database", "space_group": "C2/m", "cell": {"a": 18.181, "b": 4.141, "c": 8.354, "beta": 103.98}, "sites": [["Y", "4i", 0.1643, 0, 0.0903], ["Y", "4i", 0.1747, 0, 0.578], ["Y", "4i", 0.4979, 0, 0.77], ["As", "2a", 0, 0, 0], ["As", "4i", 0.3351, 0, 0.6683], ["Te", "2c", 0, 0, 0.5], ["Se", "4i", 0.3325, 0, 0.1664]]}}, "values": {"formation_energy_eV_per_atom": -1.917, "energy_above_hull_meV_per_atom": 17, "cohesive_energy_eV_per_atom": 5.51, "band_gap_eV": 0.0, "states_at_fermi_level_per_eV_per_atom": 0.35, "unenhanced_sommerfeld_coefficient_mJ_per_K2_per_mol_of_atoms": 0.82, "density_g_per_cm3": 5.78, "volume_Å3_per_atom": 24.99, "magnetic_order": "none", "formation_energy_with_spin_orbit_eV_per_atom": -1.915, "band_gap_with_spin_orbit_eV": 0.0, "states_at_fermi_level_with_spin_orbit_per_eV_per_atom": 0.35, "dimensions_of_bonding": 3, "is_polar": false, "nearest_neighbours_Å": {"Y–As": 2.8, "Y–Se": 2.95, "Y–Te": 3.05}, "neighbours": {"Y1": "3 As (2 at 2.87 and 1 at 2.88 Å) and 3 Se (1 at 2.95 and 2 at 2.97 Å) [YAs₃Se₃ octahedron]", "Y2": "3 As (1 at 2.81 and 2 at 2.88 Å), 2 Se at 2.99 Å and 1 Te at 3.06 Å [YAs₃Se₂Te octahedron, angles 86 to 94°]", "Y3": "3 As (2 at 2.80 and 1 at 2.86 Å), 1 Se at 2.98 Å and 2 Te at 3.05 Å [YAs₃SeTe₂ octahedron, angles 85 to 94°]", "As1": "6 Y (4 at 2.80 and 2 at 2.88 Å)", "As2": "6 Y at 2.81 to 2.88 Å", "Te": "6 Y (4 at 3.05 and 2 at 3.06 Å)", "Se": "6 Y at 2.95 to 2.99 Å"}, "shortest_distances_of_other_pairs_Å": {"Y–Y": 3.81}, "lowest_mixture_of_other_formulas": [{"formula": "Y2AsSe", "space_group": "I4_1/amd", "share_of_atoms": 0.667, "formation_energy_eV_per_atom": -2.007, "structure_is_by_analogy": true}, {"formula": "Y2AsTe", "space_group": "P6_3/mmc", "share_of_atoms": 0.333, "formation_energy_eV_per_atom": -1.787, "structure_is_by_analogy": true}], "energy_above_that_mixture_meV_per_atom": 17}, "notes_on_the_results": {"notes": ["Through its 3 As and 3 Se, Y1 shares edges with 12 Y, and corners with 6 Y (Y–As/Se–Y 177 to 180°). Through its 3 As, 1 Te and 2 Se, Y2 shares edges with 12 Y, and corners with 6 Y (Y–As/Se/Te–Y 177 to 180°). Through its 3 As, 2 Te and 1 Se, Y3 shares edges with 12 Y, and corners with 6 Y (Y–As/Se/Te–Y 178 to 180°).", "The formation energy is relative to hcp Y (ferromagnetic in r²SCAN+rVV10, unlike the real metal; the moments lower that metal by about 40 meV per Y atom), grey As, trigonal Te and trigonal Se.", "No lower state came from starting with parallel spins."], "on_the_method": {"known_error": "On compounds with a large volume per atom in our tests, it missed measured formation enthalpies by 0.06 eV per atom and volumes by 1.7% on average. Its competing phases and elements may have used any of our builds. Put on one zero, their energies agreed within 0.13 meV per atom in nine of ten, but about one magnetic run in fifty ended in another state."}}, "run_times": {"relaxation_and_ground_state": ["The learned potential PET-MAD, first guess at the structure, which DFT may not use (12 atoms): 13 s on 4 vCPUs (AMD EPYC).", "r²SCAN+rVV10 single point (12 atoms, 36 k-points, spin-polarised): 21 s on 4 vCPUs (AMD EPYC).", "r²SCAN+rVV10 single point, 4 runs (12 atoms): from 7 s (135 k-points, light settings) to 14 s (288 k-points) on 16 vCPUs (AMD EPYC), summing to 46 s.", "r²SCAN+rVV10 relaxation (12 atoms, 135 k-points, 4 steps): 11 s on 16 vCPUs (AMD EPYC).", "r²SCAN+rVV10 single point with band energies (12 atoms, 160 k-points, bands at 225 k-points): 34 s on 16 vCPUs (Intel Xeon).", "r²SCAN+rVV10 single point with density of states (12 atoms, 80 k-points, 640-point k-mesh for the density of states): 22 s on 16 vCPUs (AMD EPYC).", "r²SCAN+rVV10+SOC single point with density of states (12 atoms, 80 k-points, 640-point k-mesh for the density of states): 57 s on 16 vCPUs (AMD EPYC).", "Together these used 48 vCPU-minutes."]}}